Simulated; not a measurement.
{"formula": "NiRhIrPt", "space_group": "P4mm", "property": "magnetic ground state among collinear orders", "method": {"name": "r²SCAN", "program": "dft", "known_error": "On metals of V to Ni other than oxides and halides in our tests, it told rightly whether a magnet has a net moment or is an antiferromagnet in 82 of 96, made strong magnets' net moments 14% too large on average, and gave moments to 13 of 22 that have no magnetic order. Its competing phases and elements may have used any of our builds. Put on one zero, their energies agreed within 0.13 meV per atom in nine of ten, but about one magnetic run in fifty ended in another state."}, "notes": ["The moments are spins alone, and a site's is that within a sphere whose radius is about 0.4 of its atom's shortest bond.", "The values with spin–orbit coupling rest on a further run, with no atom moved and the spins started along c. All the others leave it out.", "Plain r²SCAN's moments in the antiferromagnetic metals that we tested were about right where the measured ones are large, but 1 to 2 μB too high where those are about 2 μB or less. Plain r²SCAN also gives moments, small or large, to many metals that have no magnetic order."], "caution": "Some of these results are doubtful; see the notes after them.", "structure": {"cell": {"a": 2.703, "c": 7.383}, "sites": [["Ni", "1a", 0, 0, 0], ["Rh", "1a", 0, 0, 0.4841], ["Ir", "1b", 0.5, 0.5, 0.2329], ["Pt", "1b", 0.5, 0.5, 0.7564]], "relaxed_in": "r²SCAN", "starting_structure": "a calculated one from the Alexandria database"}, "values": {"magnetic_order": "antiferromagnetic", "kind_of_order_is_decided_in_this_method": false, "net_moment_μB_per_formula_unit": 0.0, "site_moments_μB": {"Ni": [0.67, -0.67], "Rh": [0.29, -0.29]}, "with_spin_orbit": {"sizes_of_spin_moments_μB": {"Ni": 0.57, "Rh": 0.2}}, "without_it_on_the_same_k_points": {"sizes_of_spin_moments_μB": {"Ni": 0.67, "Rh": 0.26}}, "list_of_orders": [{"order": "the ground state's order (spins opposed in all of the Ni–Ni pairs at 2.70 Å, all of the Rh–Rh pairs at 2.70 Å, all of the Ni–Rh pairs at 3.56 Å and all at 3.81 Å)", "energy_meV_per_magnetic_atom": -1.5}, {"order": "parallel spins", "energy_meV_per_magnetic_atom": 0}, {"order": "spins opposed in none of the Ni–Ni pairs at 2.70 Å, none of the Rh–Rh pairs at 2.70 Å, all of the Ni–Rh pairs at 3.56 Å and none at 3.81 Å", "energy_meV_per_magnetic_atom": 1.0}]}, "ground_state": {"method": "r²SCAN", "program": "dft", "energy_above_hull_meV_per_atom": 35}, "notes_on_the_results": {"notes": ["By their coarse meshes of k-points, the list's energies can be several meV off.", "The magnetic order is undecided, since the lowest states are too close to rank with confidence. One of them has a net moment of 0.5 μB per formula unit, and the values are for another. Spins are opposed in all of the Ni–Ni pairs at 2.70 Å and in none at 3.82 Å. The spins form alternating (110) layers, 1.9 Å apart.", "This is the lowest state found from ten collinear starts. The list's distances and energies, per Ni, are from rougher runs with fewer k-points, on the structure relaxed from parallel spins. With the two compared states relaxed and with the full k-points, this state lies 2.6 meV per Ni below parallel spins. The list leaves out further states, from +9.3 up."]}}